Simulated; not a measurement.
{"formula": "RbCaF3", "space_group": "Pm-3m", "property": "the elastic constants, and the bulk, shear and Young's moduli", "method": {"name": "small strains, starting from the crystal as relaxed in PBE", "program": "our DFT code", "run_in": "PBE", "as_run": ["Our DFT code strained the relaxed crystal, in PBE."], "in_general": "The cell is strained slightly along each independent direction, its atoms are relaxed, and the elastic constants are read from the stresses, in the ground state's own method and magnetic order. The moduli are Hill's means for a dense polycrystal at 0 K. They say how a perfect crystal gives at first, and nothing of when it yields or breaks. Our DFT code, VASP or ABINIT gives the forces and stresses, and our own scripts fit the constants to them. Outside our DFT code they also relax the atoms, and they correct VASP's stress for its cutoff."}, "notes": ["Our DFT code strained the relaxed crystal, in PBE."], "values": {"bulk_modulus_in_GPa": 47, "shear_modulus_in_GPa": 26, "Young's_modulus_in_GPa": 66}, "structure": {"cell": {"a": 4.514}, "sites": [["Rb", "1a", 0, 0, 0], ["Ca", "1b", 0.5, 0.5, 0.5], ["F", "3c", 0, 0.5, 0.5]], "relaxed_in": "PBE", "starting_structure": "a measured one from the Crystallography Open Database"}, "notes_on_the_results": {"notes": ["Elastic constants in GPa (atoms relaxed under strains of about 1%): C₁₁ = 99.6, C₁₂ = 21.1, C₄₄ = 19.9.", "A polycrystal, by Hill's mean: bulk modulus 47.3 GPa, shear modulus 26.2 GPa, Young's modulus 66.4 GPa, Poisson's ratio 0.27."]}, "run_times": {"this_calculation": ["Our DFT code, PBE relaxation in a fixed cell for the elastic constants, 2 runs (5 atoms, 256 k-points, 1 step): 6 s each on 4 vCPUs (Intel Xeon)."]}}